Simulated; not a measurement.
{"formula": "Rh5ZnIn4", "space_group": "P4/mmm", "property": "relaxed structure and formation energy", "method": {"name": "r²SCAN", "program": "dft", "known_error": "On alloys and other crystals with few anions or none in our tests, it missed measured formation enthalpies by 0.05 eV per atom and volumes by 1.5% on average. Its competing phases and elements may have used any of our builds. Put on one zero, their energies agreed within 0.13 meV per atom in nine of ten, but about one magnetic run in fifty ended in another state."}, "notes": ["In our tests the cohesive energies of 22 transition metals missed by 0.4 eV per atom on average, and a compound carries its elements' errors in proportion.", "The states at the Fermi level are averaged over about 0.1 eV.", "A label such as Rh1 counts that element's sites, in the structure's order.", "The formation energy is relative to fcc Rh, hcp Zn and tetragonal In.", "Our list of phases has no other structure of this formula, so none was compared."], "caution": "Some of these results are doubtful; see the notes after them.", "values": {"formation_energy_eV_per_atom": -0.516, "energy_above_hull_meV_per_atom": 4, "cohesive_energy_eV_per_atom": 4.34, "band_gap_eV": 0.0, "states_at_fermi_level_per_eV_per_atom": 0.24, "unenhanced_sommerfeld_coefficient_mJ_per_K2_per_mol_of_atoms": 0.56, "density_g_per_cm3": 10.92, "volume_Å3_per_atom": 15.8, "magnetic_order": "none", "dimensions_of_bonding": 3, "is_polar": false, "nearest_neighbours_Å": {"Rh–Zn": 2.66, "Rh–In": 2.73}, "neighbours": {"Rh1": "8 In at 2.77 Å and 6 Rh (4 at 3.17 and 2 at 3.23 Å)", "Rh2": "8 In (4 at 2.75 and 4 at 2.79 Å) and 6 Rh (4 at 3.17, 1 at 3.22 and 1 at 3.23 Å)", "Rh3": "4 Zn at 2.66 Å, 4 In at 2.73 Å and 6 Rh (1 at 2.86, 4 at 3.17 and 1 at 3.22 Å)", "Zn": "8 Rh at 2.66 Å and 2 In at 2.99 Å", "In1": "8 Rh (4 at 2.75 and 4 at 2.77 Å) and 6 In (4 at 3.17, 1 at 3.25 and 1 at 3.26 Å)", "In2": "8 Rh (4 at 2.73 and 4 at 2.79 Å), 1 Zn at 2.99 Å and 5 In (4 at 3.17 and 1 at 3.26 Å)"}, "shortest_distances_of_other_pairs_Å": {"Zn–Zn": 3.17}, "lowest_mixture_of_other_formulas": [{"formula": "Rh6ZnIn5", "space_group": "Cmmm", "share_of_atoms": 0.8, "formation_energy_eV_per_atom": -0.521, "structure_is_from": "Alexandria"}, {"formula": "Rh3ZnIn2", "space_group": "P4/mmm", "share_of_atoms": 0.2, "formation_energy_eV_per_atom": -0.516, "structure_is_from": "Alexandria"}], "energy_above_that_mixture_meV_per_atom": 4}, "structure": {"cell": {"a": 3.168, "c": 15.749}, "sites": [["Rh", "1a", 0, 0, 0], ["Rh", "2g", 0, 0, 0.2048], ["Rh", "2g", 0, 0, 0.4093], ["Zn", "1d", 0.5, 0.5, 0.5], ["In", "2h", 0.5, 0.5, 0.1032], ["In", "2h", 0.5, 0.5, 0.3101]], "relaxed_in": "r²SCAN", "before_relaxation": {"source": "a guess, made by putting other elements into a known structure and scaling its cell", "space_group": "P4/mmm", "cell": {"a": 3.131, "c": 16.487}, "sites": [["Rh", "1a", 0, 0, 0], ["Rh", "2g", 0, 0, 0.1882], ["Rh", "2g", 0, 0, 0.3748], ["Zn", "1d", 0.5, 0.5, 0.5], ["In", "2h", 0.5, 0.5, 0.0962], ["In", "2h", 0.5, 0.5, 0.2893]]}}, "notes_on_the_results": {"notes": ["DFT reaches this structure both by itself and after a learned potential has taken the relaxation's first steps. No distortion of lower symmetry was looked for, except any that an order of spins or orbitals brings, so the crystal may be unstable against one.", "The hull is built from a list of measured and predicted phases of these elements, in the same method. Most of those were relaxed by a learned potential and then loosely by DFT, which in a few left the potential's cell as it was. Where a further search of such a phase's structure and magnetic order ended lower and lowers the hull, that result counts.", "The crystal's relaxation moved far from the starting structure.", "The relaxed crystal is itself among the listed phases, one from Alexandria.", "No lower state came from starting with parallel spins."]}, "run_times": {"relaxation_and_ground_state": ["The learned potential PET-MAD, first guess at the structure, which DFT may not use (10 atoms): 14 s on 4 vCPUs (AMD EPYC).", "r²SCAN single point, 6 runs (10 atoms): from 10 s (256 k-points, light settings) to 30 s (576 k-points) on 4 vCPUs (Intel Xeon), summing to 1.8 min.", "r²SCAN relaxation (10 atoms, 288 k-points, 5 steps): 12 s on 16 vCPUs (Intel Xeon).", "r²SCAN relaxation (10 atoms, 98 k-points, 7 steps): 26 s on 4 vCPUs (Intel Xeon).", "r²SCAN single point with band energies (10 atoms, 288 k-points, bands at 162 k-points): 15 s on 16 vCPUs (Intel Xeon).", "Together these used 17 vCPU-minutes."]}}